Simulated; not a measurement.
{"formula": "PdSn4P2", "space_group": "P2/m", "property": "plasma frequency and Fermi velocity", "method": {"name": "r²SCAN+rVV10", "program": "The DFT code and BoltzTraP2 26.3.1", "known_error": "In our tests on 28 metals, its plasma frequencies missed the measured ones by 13% in the median and were mostly too high, most of all in the magnets Fe and FeSn, at 1.7 and 2.6 times the measured."}, "notes": ["BoltzTraP2 interpolated the bands from 345 irreducible k-points. The sums over the Fermi surface are at 300 K, without spin–orbit coupling. The plasma frequency is Drude's, unscreened. All electrons are taken to have one mean free path λ, which isn't calculated. Correlations that make electrons heavier are left out."], "structure": {"cell": {"a": 6.764, "b": 3.946, "c": 7.265, "beta": 115.74}, "sites": [["Pd", "1a", 0, 0, 0], ["Sn", "2m", 0.2798, 0, 0.8381], ["Sn", "2n", 0.2332, 0.5, 0.2498], ["P", "2n", 0.3391, 0.5, 0.6416]], "relaxed_in": "r²SCAN+rVV10", "starting_structure": "a calculated one from the Alexandria database"}, "values": {"plasma_frequency_eV": 3.33, "rms_fermi_velocity_1e5_m_per_s": 6.52, "resistivity_times_mean_free_path_1e-16_ohm_m2": 31.9, "lowest_plasma_frequency_eV": 2.41, "highest_plasma_frequency_eV": 4.36, "resistivity_times_mean_free_path_along_best_axis_1e-16_ohm_m2": 20.5, "resistivity_times_mean_free_path_along_worst_axis_1e-16_ohm_m2": 50.8}, "ground_state": {"method": "r²SCAN+rVV10", "program": "dft", "energy_above_hull_meV_per_atom": 31, "magnetic_order": "none"}, "notes_on_the_results": {"notes": ["The plasma frequency is 4.36 eV along b, 2.93 at 6° from a and 2.41 at 6° from the normal to the ab plane, with a root mean square of 3.33. On their own k-mesh, these sums have 0.25 states per eV and atom at the Fermi level.", "The resistivity times λ is 20.5 × 10⁻¹⁶ Ω m² along b, 39.1 normal to the bc plane and 50.8 along c, with a harmonic mean of 31.9."]}, "run_times": {"this_property": ["r²SCAN+rVV10 single point with band energies, 3 runs (7 atoms, 240 k-points): from 7 s (bands at 127 k-points) to 12 s (bands at 345 k-points) on 16 vCPUs (AMD EPYC), summing to 30 s.", "BoltzTraP2, band interpolation and Boltzmann transport, 2 runs (7 atoms, 3 bands): 7 s (127 irreducible k-points) and 7 s (345 irreducible k-points) on 4 vCPUs (AMD EPYC).", "Together these used 8.9 vCPU-minutes."]}}